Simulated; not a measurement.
{"material": "amorphous Ti₆₈La₃₂ oxide", "family": "amorphous high-κ oxides", "design": {"base": "Ti", "second": "La", "second_percent": 32, "third": null, "third_percent": 0, "fourth": null, "fourth_percent": 0, "nitrogen": 0}, "nominal_atomic_percent": {"La": 11.27, "O": 64.79, "Ti": 23.94}, "method": "One cell of this glass, which learned potentials quenched from the melt and DFT then relaxed. One cell's values scatter about the glass's. Springs kept the hot anions from pairing. So fast a quench leaves more disorder than a real glass has, and the composition may really crystallise or unmix. VASP then calculated the cells in r²SCAN+rVV10 at one k-point, without spin. A cell counts as relaxed if no force is over 0.15 eV/Å. A learned potential proposes how the ions follow a strain or a field, and directions in which it slides are pinned. That can leave one cell's modulus a fifth too high. The moduli are Voigt's averages, an upper bound. Neighbours are counted within 1.32 times the cation's usual distance to its three nearest anions, and their means are over the cations. The mean bond length averages each kind of bond's median. The formation energy is from the elements' crystals and molecules, whose runs had their own cutoff and k-meshes, with no correction. The electrons' responses are plain r²SCAN's. The spectrum is of independent electrons on a finer mesh, with the empty bands raised by HSE06's shift. Tauc's line is fitted where α is 30,000 to 200,000 per cm, and no gap is given where it ends well below the cells' lowest transitions. The index is at 633 nm, from ε∞ in a finite field, with that spectrum's dispersion.", "check_against_measurements": {"summary": "Against measurements on dense films and bulk glasses of oxides and oxynitrides, this method's mean error, and its root-mean-square error in a change, were: density 1% low and 5% (45 cases); Young's modulus 18% low and 21% (29 cases); index 1% high and 3% (34 cases); dielectric constant κ 3% low and 37% (76 cases); Tauc gap 13% low and 23% (31 cases, and 1 with no value). Over amorphous materials of all sorts, they were 1% high and 2% for 50 bond lengths, and 1% high and 13% for 53 coordination numbers. No formation energy or thermal conductivity was compared.", "properties": {"density": {"bar": "met", "least_change_taken_as_resolved": "12%"}, "Young's modulus": {"bar": "missed, with an error in a change of 21% (23% among films), against a bar of 11% and 64% for predicting no change", "least_change_taken_as_resolved": "26%"}, "refractive index": {"bar": "missed, with an error in a change of 4.1% among films, against a bar of 3.5% and 19% for predicting no change", "least_change_taken_as_resolved": "7%"}, "dielectric constant κ": {"bar": "missed, with an error in a change of 37% (45% among films), against a bar of 15% and 90% for predicting no change", "least_change_taken_as_resolved": "57%"}, "Tauc gap": {"bar": "missed, with an error in a change of 23%, against a bar of 9% and 39% for predicting no change", "least_change_taken_as_resolved": "26%"}, "mean bond length": {"bar": "missed, with an error in a change of 2.7% among films, against a bar of 2% and 22% for predicting no change", "least_change_taken_as_resolved": "4%"}, "mean coordination number": {"bar": "missed, with an error in a change of 13% (15% among films), against a bar of 10% and 69% for predicting no change", "least_change_taken_as_resolved": "17%"}}}, "known_limit": "In the comparison with measurements, five of nine films with much La or Zr had a calculated κ of 1.6 to 1.8 times the measured one, though two of LaLuO₃ had a third too little. So a rise in κ that comes from adding either may not be real.", "atoms_in_the_cell": {"La": 12, "O": 66, "Ti": 24}, "density_g_per_cm3": 4.868, "youngs_modulus_gpa": 105.546, "mean_coordination": 6.472, "mean_bond_length_angstrom": 2.195, "formation_energy_ev_per_atom": -3.511, "bulk_modulus_gpa": 99.572, "shear_modulus_gpa": 39.879, "failures": [], "structure_from_the_learned_potential": {"cubic_cell_side_angstrom": 11.027, "positions_angstrom": {"La": [[1.423, 8.043, 4.063], [3.489, 2.2, 6.079], [10.924, 7.03, 9.315], [1.723, 10.128, 7.672], [5.198, 6.616, 1.391], [1.254, 1.802, 1.803], [5.21, 2.295, 1.691], [9.307, 4.561, 6.652], [8.158, 9.184, 8.119], [4.019, 4.297, 9.423], [3.827, 10.203, 2.932], [7.483, 1.004, 5.108]], "O": [[3.16, 3.456, 2.26], [1.039, 6.15, 2.905], [10.546, 9.234, 4.672], [2.248, 5.889, 5.278], [8.495, 10.331, 3.571], [7.333, 7.984, 3.397], [7.288, 2.28, 8.866], [0.481, 0.835, 6.394], [4.938, 2.859, 7.828], [9.695, 8.829, 10.465], [5.417, 8.89, 1.745], [4.461, 7.877, 10.303], [9.836, 6.483, 4.34], [8.6, 6.429, 8.495], [7.495, 3.658, 5.379], [0.472, 1.02, 8.936], [10.397, 2.648, 0.016], [3.905, 9.093, 7.843], [7.634, 6.589, 0.651], [10.576, 9.733, 8.432], [8.164, 8.113, 5.827], [1.797, 2.143, 4.377], [3.433, 6.319, 7.972], [4.223, 7.932, 5.037], [8.571, 0.086, 6.973], [10.263, 6.473, 0.44], [10.384, 1.205, 3.482], [3.334, 0.881, 1.529], [8.647, 4.49, 10.4], [6.749, 7.978, 9.656], [7.594, 2.59, 0.686], [1.24, 10.295, 3.037], [0.596, 4.717, 9.978], [9.898, 8.475, 2.349], [1.701, 10.527, 10.501], [4.218, 10.251, 10.834], [1.404, 8.042, 6.542], [2.69, 8.451, 1.578], [3.438, 0.709, 8.522], [6.069, 0.271, 2.545], [5.998, 8.269, 7.018], [10.524, 10.914, 1.056], [9.153, 0.618, 9.694], [0.246, 5.663, 7.367], [2.03, 3.347, 7.95], [6.365, 4.383, 2.573], [2.163, 2.41, 10.528], [9.198, 4.635, 2.059], [0.647, 4.124, 1.756], [5.952, 9.775, 4.77], [6.034, 6.101, 4.794], [6.393, 10.582, 9.449], [6.062, 4.805, 10.953], [1.821, 8.101, 9.593], [4.86, 1.915, 10.331], [5.662, 0.436, 6.875], [9.509, 2.231, 6.078], [5.834, 5.838, 8.603], [10.742, 3.938, 4.623], [3.222, 5.508, 0.436], [3.336, 10.635, 5.563], [5.491, 2.286, 4.269], [3.699, 6.011, 3.06], [7.624, 9.475, 0.802], [4.411, 4.328, 5.41], [9.94, 2.928, 8.458]], "Ti": [[8.652, 2.418, 10.096], [1.844, 6.372, 6.937], [4.787, 9.9, 6.35], [0.099, 2.006, 4.922], [10.568, 5.133, 3.289], [9.071, 7.875, 0.84], [4.062, 6.083, 4.816], [2.411, 5.014, 1.948], [7.28, 6.088, 9.698], [5.946, 9.403, 10.713], [10.648, 10.646, 10.176], [10.455, 4.49, 0.335], [10.463, 10.4, 2.841], [0.851, 2.903, 9.212], [3.222, 0.807, 10.296], [9.996, 1.126, 7.556], [2.807, 8.889, 10.882], [6.058, 4.04, 4.471], [6.39, 7.904, 5.122], [5.687, 1.426, 8.645], [7.028, 9.758, 2.509], [9.121, 8.216, 4.255], [4.823, 7.542, 8.435], [7.588, 4.407, 1.076]]}}, "structure_relaxed_by_dft": {"cubic_cell_side_angstrom": 10.972, "positions_angstrom": {"La": [[1.429, 8.004, 4.022], [3.464, 2.181, 6.037], [10.856, 7.037, 9.249], [1.71, 10.086, 7.616], [5.183, 6.574, 1.421], [1.234, 1.776, 1.768], [5.194, 2.293, 1.665], [9.233, 4.569, 6.619], [8.129, 9.146, 8.106], [3.988, 4.26, 9.383], [3.795, 10.205, 2.964], [7.444, 1.026, 5.053]], "O": [[3.164, 3.444, 2.252], [1.025, 6.131, 2.861], [10.522, 9.232, 4.638], [2.188, 5.841, 5.225], [8.461, 10.259, 3.576], [7.329, 7.923, 3.383], [7.28, 2.254, 8.795], [0.466, 0.848, 6.344], [4.94, 2.855, 7.77], [9.597, 8.774, 10.432], [5.37, 8.856, 1.788], [4.444, 7.842, 10.272], [9.795, 6.456, 4.346], [8.556, 6.369, 8.439], [7.438, 3.654, 5.346], [0.47, 1.001, 8.87], [10.363, 2.607, 10.962], [3.892, 9.053, 7.808], [7.601, 6.511, 0.681], [10.552, 9.584, 8.427], [8.131, 8.073, 5.819], [1.784, 2.116, 4.312], [3.416, 6.283, 7.905], [4.165, 7.916, 5.027], [8.548, 0.068, 6.908], [10.216, 6.429, 0.444], [10.287, 1.231, 3.445], [3.326, 0.886, 1.485], [8.614, 4.445, 10.353], [6.72, 7.907, 9.635], [7.571, 2.556, 0.692], [1.247, 10.319, 3.022], [0.613, 4.694, 9.913], [9.898, 8.429, 2.349], [1.699, 10.486, 10.444], [4.2, 10.195, 10.782], [1.385, 7.991, 6.513], [2.658, 8.416, 1.619], [3.443, 0.712, 8.459], [6.053, 0.303, 2.559], [5.97, 8.198, 6.986], [10.458, 10.839, 1.042], [9.116, 0.595, 9.601], [0.213, 5.629, 7.338], [2.016, 3.338, 7.857], [6.316, 4.366, 2.563], [2.175, 2.421, 10.44], [9.147, 4.602, 2.07], [0.636, 4.092, 1.747], [5.921, 9.709, 4.722], [5.979, 6.083, 4.739], [6.372, 10.509, 9.393], [6.018, 4.768, 10.896], [1.841, 8.028, 9.574], [4.859, 1.907, 10.262], [5.657, 0.42, 6.825], [9.429, 2.234, 6.025], [5.801, 5.797, 8.542], [10.71, 3.935, 4.624], [3.216, 5.486, 0.428], [3.319, 10.597, 5.527], [5.424, 2.274, 4.265], [3.651, 5.992, 3.054], [7.563, 9.414, 0.822], [4.367, 4.327, 5.415], [9.902, 2.935, 8.396]], "Ti": [[8.604, 2.392, 10.062], [1.815, 6.316, 6.895], [4.763, 9.841, 6.321], [0.093, 2.015, 4.881], [10.518, 5.111, 3.279], [9.032, 7.809, 0.871], [4.007, 6.07, 4.812], [2.395, 4.986, 1.929], [7.24, 6.028, 9.649], [5.921, 9.347, 10.667], [10.598, 10.582, 10.137], [10.421, 4.459, 0.313], [10.407, 10.365, 2.861], [0.841, 2.89, 9.126], [3.217, 0.812, 10.237], [9.922, 1.147, 7.495], [2.792, 8.845, 10.861], [5.99, 4.028, 4.456], [6.368, 7.859, 5.098], [5.666, 1.417, 8.574], [6.967, 9.706, 2.528], [9.091, 8.187, 4.256], [4.8, 7.492, 8.397], [7.557, 4.386, 1.088]]}}, "run_times": ["melt and quench on the learned potential PET-MAD-S 1.6 (with VASP's single points, to correct its pressure), 6 runs (97 to 102 atoms): 6,813 to 9,211 s each on 4 vCPUs (AMD EPYC).", "r²SCAN+rVV10 relaxation in VASP, 6 runs (97 to 102 atoms): 505 to 2,739 s each on 16 vCPUs (AMD EPYC).", "r²SCAN response to a field in VASP, 4 runs (97 to 102 atoms): 2,277 to 3,523 s each on 16 vCPUs (AMD EPYC).", "r²SCAN+rVV10 force constants in VASP, 4 runs (97 to 102 atoms): 957 to 1,556 s each on 16 vCPUs (AMD EPYC, Intel Xeon).", "r²SCAN+rVV10 elastic constants in VASP, 6 runs (97 to 102 atoms): 1,288 to 3,005 s each on 16 vCPUs (AMD EPYC, Intel Xeon).", "HSE06 levels in VASP, 4 runs (97 to 102 atoms): 398 to 640 s each on 16 vCPUs (AMD EPYC).", "r²SCAN optical spectrum in VASP, 4 runs (97 to 102 atoms): 804 to 2,022 s each on 16 vCPUs (AMD EPYC, Intel Xeon)."]}